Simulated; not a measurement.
{"material": "TiAl on 4H-SiC(000-1)", "family": "contacts to silicon carbide", "design": {"semiconductor": "4H-SiC", "face": "(000-1)", "contact": "TiAl"}, "name": "TiAl on 4H-SiC(000-1)", "semiconductor": "4H-SiC", "semiconductor_face": "(000-1)", "contact": "TiAl", "contact_structure": "L1₀", "contact_space_group": "P4/mmm", "spin": "none, so any magnetic order is left out", "terminating_element": null, "segregated_element": null, "method": "Periodic cells of alternating semiconductor and contact, each with two interfaces and its own orientation of the contact, which takes the strain. The learned potential PET-MAD chose each cell's endings and arrangement. Our DFT code then relaxed all but the semiconductor's middle in r²SCAN (PAW, 480 eV). A barrier joins r²SCAN's Fermi level to the bulk's HSE06 band edges through the electrostatic potential in that middle, with spin–orbit coupling in the valence edge. It is the named face's, and the interface energy is the mean of that face's and the opposite one's. The interface energy is against the bulk semiconductor and the strained contact, whose strain energy is the learned potential's, at the chemical potentials given, which are in the middle of any range that is left free, and against the pure element for any added atoms. That with no reservoir has each cell at the potentials that favour it least, of those that the two crystals allow. A relaxation has settled once its forces are under 0.12 eV/Å and the next step promises under 0.03 eV, or once they are under 0.35 eV/Å and two steps have gained under 0.03 eV.", "check_against_measurements": {"summary": "This method failed its comparison with measurements on such contacts. Against 8 published barriers of cleanly laid or reacted contacts on bare 6H-SiC, it was 0.39 eV off (root mean square), and 0.18 eV too high on average. Seven more, on oxygen-covered 3C-SiC, were 0.71 eV too low. Over all 15, the difference between two contacts was 0.51 eV off, which is worse than the 0.41 eV of predicting none, and had the right sign in only 12 of 23 pairs that differ by 0.2 eV or more. Most compounds, and interface energies, are unchecked. The calculated gaps are 0.11 to 0.14 eV under the measured ones in Hara's thesis (Kyoto University). So these values are this method's, and aren't known to be a real contact's.", "properties": {}}, "notes": ["on this polar face the barrier is rough, as the potential's slope in the semiconductor's middle is followed in a straight line to the face", "every interface is clean and at 0 K; the search lets the outer 3 to 4 Å of each crystal mix, which for a reactive metal can take up most or all of the contact, as that may be only 11 Å thick", "the search is short and can miss the lowest arrangement, and the barriers have no image lowering or band bending", "the k-mesh is shifted to leave out the zone's centre, so states at a band's very edge aren't sampled; a negative barrier means that the Fermi level lies in the band, and its size is rough", "VASP supplied the band edges' small steps from the k-mesh to the true extrema, and the spin–orbit shift", "the search could add or remove outer atoms, so the element that meets the contact needn't be the one that usually ends this face"], "electron_barrier_eV": 0.69, "hole_barrier_eV": 2.44, "hse06_band_gap_eV": 3.14, "interface_energy_J_per_m2": 0.69, "interface_energy_with_no_reservoir_J_per_m2": 1.08, "values_are": "means over the cells", "cells_without_a_result": 0, "barrier_standard_error_eV": 0.19, "barrier_standard_error_is": "from the 0.27 eV by which such a contact's cells usually scatter", "chemical_potentials_against_the_elements_eV": {"Si": -0.36, "C": -0.36, "Ti": -0.45, "Al": -0.45}, "cells": [{"contact_face": "(001)", "contact_strains_percent": [-1.5, -5.2], "area_angstrom2": 73.7, "formula": "C81Al30Si81Ti38", "electron_barrier_eV": 0.71, "hole_barrier_eV": 2.43, "interface_energy_J_per_m2": 0.71, "rough_electron_barrier_at_the_opposite_face_eV": 1.01, "k_mesh": [6, 2, 1], "largest_force_eV_per_angstrom": 0.058, "relaxation_settled": true, "thickest_mixed_layer_angstrom": 0.0, "contact_atoms": 68, "contact_atoms_over_3.6_angstrom_from_the_semiconductors": 50, "structure_from_the_learned_potential": {"lattice_angstrom": [[4.614, 2.664, 0.0], [-9.227, 10.655, 0.0], [-5.955, 3.227, 37.193]], "species": ["Al", "Al", "Al", "Al", "Al", "Al", "Al", "Al", "Al", "Al", "Ti", "Ti", "Ti", "Ti", "Ti", "Ti", "Ti", "Ti", "Ti", "Si", "Si", "Si", "Si", "Si", "Si", "Si", "Si", "Si", "C", "C", "C", "C", "C", "C", "C", "C", "C", "Si", "Si", "Si", "Si", "Si", "Si", "Si", "Si", "Si", "C", "C", "C", "C", "C", "C", "C", "C", "C", "Si", "Si", "Si", "Si", "Si", "Si", "Si", "Si", "Si", "C", "C", "C", "C", "C", "C", "C", "C", "C", "Si", "Si", "Si", "Si", "Si", "Si", "Si", "Si", "Si", "C", "C", "C", "C", "C", "C", "C", "C", "C", "Si", "Si", "Si", "Si", "Si", "Si", "Si", "Si", "Si", "C", "C", "C", "C", "C", "C", "C", "C", "C", "Si", "Si", "Si", "Si", "Si", "Si", "Si", "Si", "Si", "C", "C", "C", "C", "C", "C", "C", "C", "C", "Si", "Si", "Si", "Si", "Si", "Si", "Si", "Si", "Si", "C", "C", "C", "C", "C", "C", "C", "C", "C", "Si", "Si", "Si", "Si", "Si", "Si", "Si", "Si", "Si", "C", "C", "C", "C", "C", "C", "C", "C", "C", "Si", "Si", "Si", "Si", "Si", "Si", "Si", "Si", "Si", "C", "C", "C", "C", "C", "C", "C", "C", "C", "Ti", "Ti", "Ti", "Ti", "Ti", "Ti", "Ti", "Ti", "Ti", "Al", "Al", "Al", "Al", "Al", "Al", "Al", "Al", "Al", "Al", "Ti", "Ti", "Ti", "Ti", "Ti", "Ti", "Ti", "Ti", "Ti", "Ti", "Al", "Al", "Al", "Al", "Al", "Al", "Al", "Al", "Al", "Al", "Ti", "Ti", "Ti", "Ti", "Ti", "Ti", "Ti", "Ti", "Ti", "Ti"], "cartesian_positions_angstrom": [[-2.606, 10.723, -14.56], [-1.226, 8.325, -14.56], [0.166, 5.95, -14.561], [-8.58, 10.457, -14.557], [-2.083, 4.596, -14.553], [-6.269, 11.854, -14.549], [-4.879, 9.438, -14.546], [-3.479, 7.008, -14.546], [-0.708, 2.198, -14.543], [1.564, 3.586, -14.542], [-3.074, 8.875, -12.37], [-1.584, 6.291, -12.361], [-4.566, 11.461, -12.358], [-0.075, 3.683, -12.318], [3.153, 3.424, -12.311], [1.473, 1.01, -12.265], [1.605, 6.112, -12.258], [-6.172, 8.924, -12.212], [-4.592, 6.189, -12.209], [-6.154, 10.679, -10.354], [-3.06, 5.317, -10.354], [-1.519, 2.645, -10.352], [1.53, 2.693, -10.351], [-4.608, 7.997, -10.347], [-0.012, 5.347, -10.35], [-3.082, 10.644, -10.348], [-4.603, 13.301, -10.349], [-1.552, 7.992, -10.348], [-6.158, 8.888, -9.769], [-4.612, 6.21, -9.768], [1.547, 6.204, -9.768], [1.531, 0.906, -9.769], [3.086, 3.54, -9.762], [-0.007, 3.569, -9.763], [-4.61, 11.536, -9.756], [-1.544, 6.224, -9.757], [-3.078, 8.879, -9.753], [-6.153, 8.885, -7.87], [-4.612, 6.216, -7.87], [-3.072, 3.551, -7.868], [-7.691, 11.552, -7.868], [3.08, 3.551, -7.863], [-0.002, 3.559, -7.864], [-4.612, 11.543, -7.859], [-1.54, 6.22, -7.859], [-3.076, 8.882, -7.856], [-1.537, 9.771, -7.262], [0.002, 7.104, -7.262], [-7.69, 9.773, -7.262], [-0.001, 1.782, -7.26], [1.54, 4.44, -7.261], [-6.151, 12.432, -7.258], [-3.078, 7.106, -7.257], [-1.54, 4.444, -7.258], [-4.615, 9.768, -7.257], [0.0, 1.779, -5.35], [-7.689, 9.77, -5.35], [-6.152, 12.432, -5.349], [-6.15, 7.106, -5.351], [-4.614, 9.769, -5.348], [0.001, 7.105, -5.351], [-3.077, 7.104, -5.348], [1.539, 4.442, -5.35], [-1.538, 4.443, -5.349], [1.537, 0.89, -4.727], [-6.152, 8.881, -4.727], [-4.613, 11.545, -4.728], [-4.614, 6.216, -4.727], [-3.075, 8.88, -4.728], [-3.075, 3.554, -4.727], [-1.538, 6.218, -4.728], [3.077, 3.553, -4.727], [0.0, 3.555, -4.728], [1.538, 0.888, -2.832], [-6.152, 8.879, -2.832], [-4.614, 11.543, -2.832], [-4.614, 6.215, -2.832], [-3.076, 8.879, -2.832], [-3.076, 3.552, -2.832], [-1.538, 6.215, -2.832], [3.076, 3.552, -2.832], [0.0, 3.552, -2.832], [-6.152, 10.655, -2.209], [-4.614, 7.991, -2.209], [-3.076, 10.655, -2.209], [-3.076, 5.327, -2.209], [-1.538, 7.991, -2.209], [-1.538, 2.664, -2.209], [0.0, 5.327, -2.209], [0.0, 0.0, -2.209], [1.538, 2.664, -2.209], [-6.152, 10.655, -0.315], [-4.614, 7.991, -0.315], [-3.076, 10.655, -0.315], [-3.076, 5.327, -0.315], [-1.538, 7.991, -0.315], [-1.538, 2.664, -0.315], [0.0, 5.327, -0.315], [0.0, 0.0, -0.315], [1.538, 2.664, -0.315], [1.538, 0.888, 0.315], [-6.152, 8.879, 0.315], [-4.614, 11.543, 0.315], [-4.614, 6.215, 0.315], [-3.076, 8.879, 0.315], [-3.076, 3.552, 0.315], [-1.538, 6.215, 0.315], [3.076, 3.552, 0.315], [0.0, 3.552, 0.315], [1.538, 0.888, 2.203], [-6.152, 8.879, 2.203], [-4.614, 11.543, 2.203], [-4.614, 6.215, 2.203], [-3.076, 8.879, 2.203], [-3.076, 3.552, 2.203], [-1.538, 6.215, 2.203], [3.076, 3.552, 2.203], [0.0, 3.552, 2.203], [0.0, 1.776, 2.826], [-7.69, 9.767, 2.826], [-6.152, 12.431, 2.826], [-6.152, 7.103, 2.826], [-4.614, 9.767, 2.826], [0.0, 7.103, 2.826], [-3.076, 7.103, 2.826], [1.538, 4.44, 2.826], [-1.538, 4.44, 2.826], [-0.0, 1.776, 4.716], [-7.69, 9.767, 4.715], [-6.153, 12.431, 4.715], [-6.152, 7.102, 4.715], [-4.613, 9.767, 4.715], [0.001, 7.102, 4.716], [-3.075, 7.102, 4.716], [1.537, 4.439, 4.716], [-1.538, 4.439, 4.716], [1.537, 0.887, 5.356], [-6.152, 8.878, 5.354], [-4.615, 11.543, 5.354], [-4.614, 6.214, 5.356], [-3.076, 8.877, 5.354], [-3.076, 3.55, 5.357], [-1.537, 6.214, 5.356], [3.076, 3.552, 5.356], [-0.001, 3.552, 5.357], [-6.153, 8.875, 7.225], [-4.615, 11.541, 7.226], [1.534, 0.888, 7.227], [-3.076, 8.876, 7.227], [3.074, 3.551, 7.229], [-4.613, 6.209, 7.229], [-1.538, 6.213, 7.231], [-3.076, 3.548, 7.232], [-0.002, 3.552, 7.232], [-6.154, 10.653, 7.855], [-4.614, 7.987, 7.857], [-0.002, -0.003, 7.861], [1.537, 2.664, 7.862], [-3.078, 10.651, 7.859], [-1.539, 7.988, 7.863], [-1.538, 2.661, 7.866], [-3.074, 5.324, 7.865], [-0.0, 5.327, 7.867], [-6.165, 10.647, 9.723], [-4.619, 7.977, 9.727], [1.528, 2.668, 9.735], [-3.062, 10.66, 9.732], [-9.212, 10.656, 9.735], [-1.53, 8.0, 9.738], [-3.068, 5.312, 9.74], [-1.524, 2.656, 9.743], [-0.002, 5.338, 9.744], [-6.153, 8.876, 10.396], [-7.688, 11.539, 10.401], [-4.613, 6.217, 10.404], [0.007, 3.548, 10.412], [-4.612, 11.542, 10.41], [-3.072, 3.556, 10.416], [-3.072, 8.875, 10.412], [-1.531, 6.212, 10.418], [3.077, 3.553, 10.418], [-4.595, 9.765, 11.795], [3.077, 1.806, 11.815], [-3.033, 7.059, 11.846], [1.499, 4.532, 11.901], [-1.466, 4.328, 11.946], [-0.06, 7.215, 11.987], [0.053, 1.682, 12.008], [-6.179, 7.157, 12.017], [-7.673, 9.745, 12.02], [-3.446, 10.5, 14.125], [-4.857, 12.952, 14.137], [-5.79, 9.162, 14.136], [-2.023, 8.062, 14.15], [-7.177, 11.568, 14.15], [-1.629, 2.059, 14.171], [-0.634, 5.67, 14.18], [-4.396, 6.774, 14.162], [-3.005, 4.424, 14.183], [0.701, 3.297, 14.182], [-0.201, 7.536, 16.281], [-6.218, 7.288, 16.249], [-7.621, 9.712, 16.244], [0.211, 1.481, 16.269], [-1.172, 3.892, 16.302], [-2.551, 6.278, 16.309], [-3.93, 8.654, 16.278], [-5.306, 11.031, 16.271], [2.553, 2.753, 16.299], [1.184, 5.138, 16.314], [-0.69, 5.714, 18.415], [-2.073, 8.116, 18.399], [-3.458, 10.508, 18.39], [-4.84, 12.901, 18.4], [-1.607, 1.98, 18.416], [-2.995, 4.385, 18.415], [-4.386, 6.782, 18.4], [-5.773, 9.172, 18.39], [-7.156, 11.564, 18.401], [0.692, 3.307, 18.416], [-0.207, 7.545, 20.517], [-6.204, 7.271, 20.522], [-7.6, 9.677, 20.531], [0.228, 1.444, 20.542], [-1.168, 3.873, 20.539], [-2.558, 6.291, 20.524], [-3.94, 8.679, 20.509], [-5.316, 11.052, 20.508], [2.54, 2.772, 20.52], [1.168, 5.157, 20.513]]}, "structure_relaxed_in_r2scan": {"lattice_angstrom": [[4.614, 2.664, 0.0], [-9.227, 10.655, 0.0], [-5.94, 3.212, 37.044]], "species": ["Al", "Al", "Al", "Al", "Al", "Al", "Al", "Al", "Al", "Al", "Ti", "Ti", "Ti", "Ti", "Ti", "Ti", "Ti", "Ti", "Ti", "Si", "Si", "Si", "Si", "Si", "Si", "Si", "Si", "Si", "C", "C", "C", "C", "C", "C", "C", "C", "C", "Si", "Si", "Si", "Si", "Si", "Si", "Si", "Si", "Si", "C", "C", "C", "C", "C", "C", "C", "C", "C", "Si", "Si", "Si", "Si", "Si", "Si", "Si", "Si", "Si", "C", "C", "C", "C", "C", "C", "C", "C", "C", "Si", "Si", "Si", "Si", "Si", "Si", "Si", "Si", "Si", "C", "C", "C", "C", "C", "C", "C", "C", "C", "Si", "Si", "Si", "Si", "Si", "Si", "Si", "Si", "Si", "C", "C", "C", "C", "C", "C", "C", "C", "C", "Si", "Si", "Si", "Si", "Si", "Si", "Si", "Si", "Si", "C", "C", "C", "C", "C", "C", "C", "C", "C", "Si", "Si", "Si", "Si", "Si", "Si", "Si", "Si", "Si", "C", "C", "C", "C", "C", "C", "C", "C", "C", "Si", "Si", "Si", "Si", "Si", "Si", "Si", "Si", "Si", "C", "C", "C", "C", "C", "C", "C", "C", "C", "Si", "Si", "Si", "Si", "Si", "Si", "Si", "Si", "Si", "C", "C", "C", "C", "C", "C", "C", "C", "C", "Ti", "Ti", "Ti", "Ti", "Ti", "Ti", "Ti", "Ti", "Ti", "Al", "Al", "Al", "Al", "Al", "Al", "Al", "Al", "Al", "Al", "Ti", "Ti", "Ti", "Ti", "Ti", "Ti", "Ti", "Ti", "Ti", "Ti", "Al", "Al", "Al", "Al", "Al", "Al", "Al", "Al", "Al", "Al", "Ti", "Ti", "Ti", "Ti", "Ti", "Ti", "Ti", "Ti", "Ti", "Ti"], "cartesian_positions_angstrom": [[-2.614, 10.726, -14.551], [-1.243, 8.352, -14.552], [0.149, 5.986, -14.524], [-8.584, 10.454, -14.525], [-2.104, 4.615, -14.516], [-6.282, 11.852, -14.518], [-4.887, 9.44, -14.541], [-3.494, 7.028, -14.541], [-0.72, 2.203, -14.507], [1.549, 3.602, -14.507], [-3.08, 8.876, -12.357], [-1.58, 6.279, -12.331], [-4.578, 11.474, -12.33], [-0.066, 3.657, -12.279], [3.135, 3.439, -12.278], [1.467, 1.001, -12.238], [1.604, 6.093, -12.237], [-6.185, 8.938, -12.219], [-4.576, 6.153, -12.219], [-6.153, 10.688, -10.376], [-3.046, 5.308, -10.375], [-1.51, 2.635, -10.364], [1.528, 2.699, -10.364], [-4.6, 7.997, -10.39], [-0.017, 5.347, -10.367], [-3.086, 10.636, -10.377], [-4.603, 13.291, -10.367], [-1.558, 7.988, -10.377], [-6.156, 8.886, -9.777], [-4.608, 6.206, -9.777], [1.551, 6.196, -9.756], [1.53, 0.906, -9.756], [3.09, 3.534, -9.741], [-0.006, 3.57, -9.74], [-4.606, 11.532, -9.736], [-1.541, 6.224, -9.736], [-3.076, 8.877, -9.739], [-6.152, 8.88, -7.888], [-4.611, 6.212, -7.888], [-3.071, 3.545, -7.876], [-7.691, 11.547, -7.875], [3.08, 3.545, -7.866], [-0.002, 3.556, -7.866], [-4.611, 11.538, -7.864], [-1.539, 6.218, -7.864], [-3.076, 8.877, -7.867], [-1.535, 9.767, -7.256], [0.004, 7.102, -7.252], [-7.687, 9.768, -7.252], [0.0, 1.778, -7.245], [1.542, 4.436, -7.244], [-6.15, 12.426, -7.243], [-3.078, 7.102, -7.247], [-1.54, 4.441, -7.244], [-4.614, 9.763, -7.247], [0.001, 1.776, -5.352], [-7.688, 9.767, -5.356], [-6.151, 12.429, -5.352], [-6.15, 7.103, -5.359], [-4.615, 9.765, -5.354], [0.002, 7.104, -5.356], [-3.077, 7.103, -5.354], [1.539, 4.439, -5.352], [-1.539, 4.44, -5.352], [1.538, 0.887, -4.718], [-6.152, 8.878, -4.72], [-4.612, 11.542, -4.72], [-4.614, 6.216, -4.72], [-3.075, 8.879, -4.721], [-3.076, 3.551, -4.718], [-1.537, 6.216, -4.72], [3.077, 3.551, -4.718], [-0.0, 3.552, -4.718], [1.538, 0.888, -2.832], [-6.152, 8.879, -2.832], [-4.614, 11.543, -2.832], [-4.614, 6.215, -2.832], [-3.076, 8.879, -2.832], [-3.076, 3.552, -2.832], [-1.538, 6.215, -2.832], [3.076, 3.552, -2.832], [0.0, 3.552, -2.832], [-6.152, 10.655, -2.209], [-4.614, 7.991, -2.209], [-3.076, 10.655, -2.209], [-3.076, 5.327, -2.209], [-1.538, 7.991, -2.209], [-1.538, 2.664, -2.209], [0.0, 5.327, -2.209], [0.0, 0.0, -2.209], [1.538, 2.664, -2.209], [-6.152, 10.655, -0.315], [-4.614, 7.991, -0.315], [-3.076, 10.655, -0.315], [-3.076, 5.327, -0.315], [-1.538, 7.991, -0.315], [-1.538, 2.664, -0.315], [0.0, 5.327, -0.315], [0.0, 0.0, -0.315], [1.538, 2.664, -0.315], [1.538, 0.888, 0.315], [-6.152, 8.879, 0.315], [-4.614, 11.543, 0.315], [-4.614, 6.215, 0.315], [-3.076, 8.879, 0.315], [-3.076, 3.552, 0.315], [-1.538, 6.215, 0.315], [3.076, 3.552, 0.315], [0.0, 3.552, 0.315], [1.538, 0.888, 2.203], [-6.152, 8.879, 2.203], [-4.614, 11.543, 2.203], [-4.614, 6.215, 2.203], [-3.076, 8.879, 2.203], [-3.076, 3.552, 2.203], [-1.538, 6.215, 2.203], [3.076, 3.552, 2.203], [0.0, 3.552, 2.203], [0.0, 1.776, 2.826], [-7.69, 9.767, 2.826], [-6.152, 12.431, 2.826], [-6.152, 7.103, 2.826], [-4.614, 9.767, 2.826], [0.0, 7.103, 2.826], [-3.076, 7.103, 2.826], [1.538, 4.44, 2.826], [-1.538, 4.44, 2.826], [0.0, 1.776, 4.722], [-7.69, 9.767, 4.723], [-6.152, 12.432, 4.722], [-6.152, 7.104, 4.722], [-4.614, 9.768, 4.722], [0.0, 7.105, 4.722], [-3.076, 7.105, 4.722], [1.539, 4.441, 4.722], [-1.537, 4.441, 4.722], [1.539, 0.888, 5.356], [-6.151, 8.88, 5.356], [-4.615, 11.543, 5.356], [-4.614, 6.218, 5.355], [-3.077, 8.88, 5.356], [-3.075, 3.553, 5.354], [-1.538, 6.216, 5.354], [3.076, 3.553, 5.355], [0.001, 3.553, 5.354], [-6.152, 8.881, 7.246], [-4.614, 11.544, 7.247], [1.538, 0.889, 7.246], [-3.076, 8.88, 7.246], [3.076, 3.553, 7.245], [-4.614, 6.218, 7.244], [-1.537, 6.218, 7.244], [-3.075, 3.554, 7.243], [0.0, 3.553, 7.243], [-6.152, 10.656, 7.87], [-4.614, 7.993, 7.869], [-0.0, 0.002, 7.862], [1.538, 2.665, 7.865], [-3.076, 10.656, 7.862], [-1.538, 7.993, 7.861], [-1.538, 2.666, 7.861], [-3.076, 5.331, 7.863], [0.001, 5.329, 7.861], [-6.161, 10.654, 9.765], [-4.619, 7.987, 9.763], [1.531, 2.668, 9.757], [-3.07, 10.662, 9.752], [-9.22, 10.657, 9.752], [-1.536, 8.001, 9.752], [-3.075, 5.324, 9.755], [-1.532, 2.662, 9.751], [-0.002, 5.337, 9.752], [-6.158, 8.878, 10.399], [-7.693, 11.541, 10.396], [-4.618, 6.22, 10.394], [0.003, 3.55, 10.389], [-4.609, 11.55, 10.391], [-3.077, 3.561, 10.387], [-3.069, 8.882, 10.39], [-1.53, 6.215, 10.386], [3.077, 3.562, 10.386], [-4.602, 9.762, 11.813], [3.051, 1.828, 11.826], [-3.038, 7.046, 11.838], [1.494, 4.522, 11.864], [-1.49, 4.363, 11.88], [-0.041, 7.183, 11.914], [0.04, 1.714, 11.93], [-6.172, 7.144, 11.952], [-7.677, 9.751, 11.96], [-3.437, 10.505, 14.098], [-4.834, 12.93, 14.096], [-5.796, 9.156, 14.122], [-2.033, 8.085, 14.096], [-7.158, 11.533, 14.119], [-1.612, 2.032, 14.091], [-0.638, 5.671, 14.094], [-4.411, 6.792, 14.116], [-3.009, 4.427, 14.1], [0.724, 3.268, 14.105], [-0.188, 7.497, 16.195], [-6.209, 7.265, 16.19], [-7.625, 9.716, 16.183], [0.194, 1.502, 16.188], [-1.2, 3.923, 16.207], [-2.58, 6.312, 16.234], [-3.942, 8.668, 16.26], [-5.299, 11.016, 16.268], [2.567, 2.72, 16.241], [1.199, 5.096, 16.206], [-0.694, 5.708, 18.312], [-2.073, 8.106, 18.32], [-3.452, 10.502, 18.319], [-4.838, 12.9, 18.309], [-1.612, 1.98, 18.304], [-2.999, 4.376, 18.312], [-4.386, 6.77, 18.32], [-5.773, 9.162, 18.319], [-7.16, 11.559, 18.309], [0.685, 3.307, 18.304], [-0.188, 7.502, 20.406], [-6.189, 7.239, 20.42], [-7.591, 9.661, 20.426], [0.226, 1.444, 20.422], [-1.18, 3.884, 20.418], [-2.575, 6.306, 20.42], [-3.957, 8.7, 20.411], [-5.328, 11.071, 20.38], [2.537, 2.774, 20.363], [1.18, 5.128, 20.382]]}}, {"contact_face": "(001)", "contact_strains_percent": [-4.2, -5.2], "area_angstrom2": 57.4, "formula": "C63Al24Si63Ti30", "electron_barrier_eV": 0.68, "hole_barrier_eV": 2.46, "interface_energy_J_per_m2": 0.67, "rough_electron_barrier_at_the_opposite_face_eV": 1.03, "k_mesh": [6, 4, 1], "largest_force_eV_per_angstrom": 0.055, "relaxation_settled": true, "thickest_mixed_layer_angstrom": 0.0, "contact_atoms": 54, "contact_atoms_over_3.6_angstrom_from_the_semiconductors": 40, "structure_from_the_learned_potential": {"lattice_angstrom": [[4.614, 2.664, 0.0], [-7.689, 7.991, 0.0], [-0.11, -1.582, 37.297]], "species": ["Al", "Al", "Al", "Al", "Al", "Al", "Al", "Al", "Ti", "Ti", "Ti", "Ti", "Ti", "Ti", "Ti", "Si", "Si", "Si", "Si", "Si", "Si", "Si", "C", "C", "C", "C", "C", "C", "C", "Si", "Si", "Si", "Si", "Si", "Si", "Si", "C", "C", "C", "C", "C", "C", "C", "Si", "Si", "Si", "Si", "Si", "Si", "Si", "C", "C", "C", "C", "C", "C", "C", "Si", "Si", "Si", "Si", "Si", "Si", "Si", "C", "C", "C", "C", "C", "C", "C", "Si", "Si", "Si", "Si", "Si", "Si", "Si", "C", "C", "C", "C", "C", "C", "C", "Si", "Si", "Si", "Si", "Si", "Si", "Si", "C", "C", "C", "C", "C", "C", "C", "Si", "Si", "Si", "Si", "Si", "Si", "Si", "C", "C", "C", "C", "C", "C", "C", "Si", "Si", "Si", "Si", "Si", "Si", "Si", "C", "C", "C", "C", "C", "C", "C", "Si", "Si", "Si", "Si", "Si", "Si", "Si", "C", "C", "C", "C", "C", "C", "C", "Ti", "Ti", "Ti", "Ti", "Ti", "Ti", "Ti", "Al", "Al", "Al", "Al", "Al", "Al", "Al", "Al", "Ti", "Ti", "Ti", "Ti", "Ti", "Ti", "Ti", "Ti", "Al", "Al", "Al", "Al", "Al", "Al", "Al", "Al", "Ti", "Ti", "Ti", "Ti", "Ti", "Ti", "Ti", "Ti"], "cartesian_positions_angstrom": [[-0.96, 2.558, -14.562], [0.369, 0.226, -14.563], [-1.352, 8.565, -14.562], [1.371, 3.941, -14.555], [-3.604, 7.228, -14.556], [2.727, 1.588, -14.548], [-2.273, 4.891, -14.545], [0.012, 6.263, -14.545], [3.099, 3.505, -12.355], [-3.111, 8.932, -12.355], [-3.004, 3.432, -12.314], [-1.61, 6.343, -12.311], [-4.546, 6.114, -12.256], [-0.055, 3.661, -12.252], [-6.145, 8.882, -12.216], [1.537, 2.679, -10.357], [-4.603, 7.984, -10.358], [-0.006, 5.354, -10.35], [-3.059, 5.311, -10.35], [-1.548, 8.008, -10.346], [-1.532, 2.651, -10.345], [-3.086, 10.652, -10.345], [-6.152, 8.881, -9.771], [-0.005, 3.565, -9.768], [-4.606, 6.208, -9.768], [-1.544, 6.23, -9.761], [-3.069, 3.544, -9.759], [-3.082, 8.884, -9.758], [3.074, 3.548, -9.756], [-6.152, 8.882, -7.871], [-0.001, 3.558, -7.867], [-4.612, 6.216, -7.867], [-1.54, 6.222, -7.861], [-3.074, 3.552, -7.86], [3.075, 3.553, -7.858], [-3.078, 8.883, -7.859], [-0.001, 1.78, -7.262], [-6.152, 7.106, -7.262], [-0.0, 7.105, -7.259], [-1.539, 4.444, -7.259], [1.537, 4.441, -7.258], [-3.078, 7.107, -7.258], [-4.616, 9.768, -7.258], [0.001, 1.778, -5.351], [-6.15, 7.105, -5.351], [-4.614, 9.768, -5.35], [0.002, 7.104, -5.35], [-3.076, 7.104, -5.349], [1.539, 4.44, -5.35], [-1.537, 4.442, -5.35], [1.538, 0.889, -4.728], [-4.614, 6.215, -4.728], [-3.075, 8.88, -4.728], [-3.074, 3.552, -4.727], [-1.538, 6.218, -4.728], [3.077, 3.552, -4.728], [0.0, 3.554, -4.727], [1.538, 0.888, -2.832], [-4.614, 6.215, -2.832], [-3.076, 8.879, -2.832], [-3.076, 3.552, -2.832], [-1.538, 6.215, -2.832], [3.076, 3.552, -2.832], [0.0, 3.552, -2.832], [-4.614, 7.991, -2.209], [-3.076, 5.327, -2.209], [-1.538, 7.991, -2.209], [-1.538, 2.664, -2.209], [0.0, 5.327, -2.209], [0.0, 0.0, -2.209], [1.538, 2.664, -2.209], [-4.614, 7.991, -0.315], [-3.076, 5.327, -0.315], [-1.538, 7.991, -0.315], [-1.538, 2.664, -0.315], [0.0, 5.327, -0.315], [0.0, 0.0, -0.315], [1.538, 2.664, -0.315], [1.538, 0.888, 0.315], [-4.614, 6.215, 0.315], [-3.076, 8.879, 0.315], [-3.076, 3.552, 0.315], [-1.538, 6.215, 0.315], [3.076, 3.552, 0.315], [0.0, 3.552, 0.315], [1.538, 0.888, 2.203], [-4.614, 6.215, 2.203], [-3.076, 8.879, 2.203], [-3.076, 3.552, 2.203], [-1.538, 6.215, 2.203], [3.076, 3.552, 2.203], [0.0, 3.552, 2.203], [0.0, 1.776, 2.826], [-6.152, 7.103, 2.826], [-4.614, 9.767, 2.826], [0.0, 7.103, 2.826], [-3.076, 7.103, 2.826], [1.538, 4.44, 2.826], [-1.538, 4.44, 2.826], [-0.0, 1.775, 4.715], [-6.151, 7.102, 4.715], [-4.614, 9.766, 4.715], [-0.001, 7.103, 4.716], [-3.076, 7.103, 4.716], [1.538, 4.44, 4.716], [-1.538, 4.439, 4.716], [1.538, 0.887, 5.354], [-4.614, 6.214, 5.356], [-3.076, 8.878, 5.356], [-3.076, 3.552, 5.356], [-1.538, 6.214, 5.356], [3.076, 3.55, 5.355], [0.001, 3.551, 5.354], [1.537, 0.886, 7.227], [-3.075, 8.875, 7.229], [-0.001, 3.55, 7.227], [-4.614, 6.213, 7.229], [-1.537, 6.212, 7.23], [3.074, 3.551, 7.228], [-3.077, 3.552, 7.23], [-0.0, -0.002, 7.857], [1.536, 2.661, 7.859], [-4.615, 7.989, 7.86], [-1.538, 2.664, 7.86], [0.001, 5.324, 7.863], [-1.537, 7.987, 7.861], [-3.076, 5.327, 7.863], [-3.083, 10.645, 9.728], [1.552, 2.665, 9.732], [-1.548, 2.668, 9.732], [-4.605, 7.998, 9.734], [-1.532, 7.975, 9.735], [0.012, 5.318, 9.739], [-3.078, 5.338, 9.74], [3.077, 3.549, 10.397], [-3.074, 8.878, 10.399], [-3.07, 3.549, 10.407], [-1.535, 6.218, 10.41], [-4.609, 6.211, 10.415], [-0.0, 3.553, 10.415], [-6.151, 8.875, 10.415], [0.005, 1.806, 11.813], [-6.112, 7.071, 11.829], [-1.58, 4.537, 11.905], [0.07, 6.995, 11.934], [-3.13, 7.199, 11.987], [1.584, 4.356, 11.996], [3.068, 1.783, 12.006], [1.257, 2.352, 14.137], [-5.06, 7.973, 14.145], [3.537, 3.65, 14.146], [-2.802, 9.307, 14.154], [-0.095, 4.707, 14.171], [-3.709, 5.633, 14.178], [-2.402, 3.313, 14.179], [-1.449, 7.005, 14.183], [-3.249, 7.458, 16.294], [3.079, 1.822, 16.272], [1.72, 4.178, 16.284], [0.368, 6.526, 16.321], [-5.59, 6.185, 16.33], [0.769, 0.497, 16.308], [-0.558, 2.799, 16.322], [-1.896, 5.119, 16.327], [-3.742, 5.66, 18.462], [-5.088, 7.992, 18.456], [1.259, 2.327, 18.452], [-0.088, 4.656, 18.457], [-1.444, 6.988, 18.462], [-2.794, 9.317, 18.457], [3.554, 3.652, 18.453], [-2.399, 3.321, 18.458], [-3.259, 7.469, 20.622], [3.068, 1.838, 20.62], [1.714, 4.191, 20.609], [0.371, 6.518, 20.59], [-5.582, 6.167, 20.588], [0.778, 0.48, 20.591], [-0.553, 2.792, 20.587], [-1.897, 5.119, 20.606]]}, "structure_relaxed_in_r2scan": {"lattice_angstrom": [[4.614, 2.664, 0.0], [-7.689, 7.991, 0.0], [-0.108, -1.576, 37.176]], "species": ["Al", "Al", "Al", "Al", "Al", "Al", "Al", "Al", "Ti", "Ti", "Ti", "Ti", "Ti", "Ti", "Ti", "Si", "Si", "Si", "Si", "Si", "Si", "Si", "C", "C", "C", "C", "C", "C", "C", "Si", "Si", "Si", "Si", "Si", "Si", "Si", "C", "C", "C", "C", "C", "C", "C", "Si", "Si", "Si", "Si", "Si", "Si", "Si", "C", "C", "C", "C", "C", "C", "C", "Si", "Si", "Si", "Si", "Si", "Si", "Si", "C", "C", "C", "C", "C", "C", "C", "Si", "Si", "Si", "Si", "Si", "Si", "Si", "C", "C", "C", "C", "C", "C", "C", "Si", "Si", "Si", "Si", "Si", "Si", "Si", "C", "C", "C", "C", "C", "C", "C", "Si", "Si", "Si", "Si", "Si", "Si", "Si", "C", "C", "C", "C", "C", "C", "C", "Si", "Si", "Si", "Si", "Si", "Si", "Si", "C", "C", "C", "C", "C", "C", "C", "Si", "Si", "Si", "Si", "Si", "Si", "Si", "C", "C", "C", "C", "C", "C", "C", "Ti", "Ti", "Ti", "Ti", "Ti", "Ti", "Ti", "Al", "Al", "Al", "Al", "Al", "Al", "Al", "Al", "Ti", "Ti", "Ti", "Ti", "Ti", "Ti", "Ti", "Ti", "Al", "Al", "Al", "Al", "Al", "Al", "Al", "Al", "Ti", "Ti", "Ti", "Ti", "Ti", "Ti", "Ti", "Ti"], "cartesian_positions_angstrom": [[-0.948, 2.541, -14.537], [0.373, 0.221, -14.558], [-1.353, 8.572, -14.538], [1.369, 3.927, -14.529], [-3.611, 7.226, -14.53], [2.729, 1.583, -14.548], [-2.268, 4.879, -14.514], [0.01, 6.261, -14.514], [3.09, 3.507, -12.335], [-3.105, 8.923, -12.334], [-3.025, 3.45, -12.28], [-1.595, 6.319, -12.278], [-4.55, 6.098, -12.242], [-0.067, 3.671, -12.24], [-6.146, 8.883, -12.221], [1.539, 2.69, -10.386], [-4.592, 7.982, -10.388], [-0.009, 5.362, -10.363], [-3.054, 5.305, -10.365], [-1.554, 8.01, -10.365], [-1.534, 2.644, -10.367], [-3.092, 10.649, -10.374], [-6.152, 8.881, -9.779], [-0.006, 3.567, -9.76], [-4.605, 6.206, -9.759], [-1.544, 6.233, -9.74], [-3.066, 3.541, -9.74], [-3.08, 8.886, -9.738], [3.078, 3.549, -9.737], [-6.152, 8.881, -7.889], [-0.002, 3.557, -7.878], [-4.611, 6.215, -7.878], [-1.54, 6.222, -7.866], [-3.073, 3.55, -7.866], [3.076, 3.551, -7.866], [-3.079, 8.883, -7.866], [0.001, 1.779, -7.253], [-6.15, 7.106, -7.254], [0.001, 7.105, -7.246], [-1.538, 4.444, -7.246], [1.537, 4.439, -7.244], [-3.078, 7.106, -7.244], [-4.618, 9.767, -7.247], [0.002, 1.777, -5.356], [-6.15, 7.105, -5.357], [-4.616, 9.767, -5.354], [0.0, 7.105, -5.353], [-3.077, 7.105, -5.353], [1.538, 4.439, -5.353], [-1.538, 4.441, -5.353], [1.538, 0.888, -4.719], [-4.614, 6.216, -4.719], [-3.076, 8.881, -4.72], [-3.076, 3.552, -4.719], [-1.538, 6.217, -4.719], [3.077, 3.552, -4.72], [-0.0, 3.552, -4.719], [1.538, 0.888, -2.832], [-4.614, 6.215, -2.832], [-3.076, 8.879, -2.832], [-3.076, 3.552, -2.832], [-1.538, 6.215, -2.832], [3.076, 3.552, -2.832], [0.0, 3.552, -2.832], [-4.614, 7.991, -2.209], [-3.076, 5.327, -2.209], [-1.538, 7.991, -2.209], [-1.538, 2.664, -2.209], [0.0, 5.327, -2.209], [0.0, 0.0, -2.209], [1.538, 2.664, -2.209], [-4.614, 7.991, -0.315], [-3.076, 5.327, -0.315], [-1.538, 7.991, -0.315], [-1.538, 2.664, -0.315], [0.0, 5.327, -0.315], [0.0, 0.0, -0.315], [1.538, 2.664, -0.315], [1.538, 0.888, 0.315], [-4.614, 6.215, 0.315], [-3.076, 8.879, 0.315], [-3.076, 3.552, 0.315], [-1.538, 6.215, 0.315], [3.076, 3.552, 0.315], [0.0, 3.552, 0.315], [1.538, 0.888, 2.203], [-4.614, 6.215, 2.203], [-3.076, 8.879, 2.203], [-3.076, 3.552, 2.203], [-1.538, 6.215, 2.203], [3.076, 3.552, 2.203], [0.0, 3.552, 2.203], [0.0, 1.776, 2.826], [-6.152, 7.103, 2.826], [-4.614, 9.767, 2.826], [0.0, 7.103, 2.826], [-3.076, 7.103, 2.826], [1.538, 4.44, 2.826], [-1.538, 4.44, 2.826], [0.0, 1.775, 4.722], [-6.151, 7.103, 4.722], [-4.613, 9.766, 4.722], [0.0, 7.103, 4.722], [-3.075, 7.102, 4.722], [1.538, 4.439, 4.722], [-1.537, 4.439, 4.722], [1.538, 0.887, 5.355], [-4.614, 6.215, 5.355], [-3.075, 8.878, 5.355], [-3.075, 3.551, 5.355], [-1.537, 6.215, 5.355], [3.076, 3.551, 5.355], [0.0, 3.55, 5.355], [1.538, 0.886, 7.245], [-3.075, 8.878, 7.245], [0.001, 3.55, 7.245], [-4.613, 6.215, 7.245], [-1.537, 6.214, 7.244], [3.077, 3.55, 7.245], [-3.075, 3.55, 7.244], [0.001, -0.001, 7.868], [1.539, 2.662, 7.862], [-4.613, 7.99, 7.862], [-1.536, 2.662, 7.865], [0.001, 5.326, 7.862], [-1.537, 7.991, 7.864], [-3.074, 5.326, 7.862], [-3.08, 10.649, 9.763], [1.546, 2.662, 9.751], [-1.543, 2.664, 9.758], [-4.61, 7.996, 9.752], [-1.537, 7.983, 9.756], [0.007, 5.32, 9.752], [-3.077, 5.333, 9.753], [3.075, 3.546, 10.394], [-3.078, 8.879, 10.394], [-3.07, 3.545, 10.388], [-1.537, 6.221, 10.387], [-4.606, 6.211, 10.387], [0.003, 3.555, 10.387], [-6.146, 8.879, 10.391], [-0.008, 1.809, 11.814], [-6.116, 7.06, 11.821], [-1.577, 4.519, 11.855], [0.053, 7.021, 11.868], [-3.111, 7.17, 11.91], [1.574, 4.382, 11.917], [3.072, 1.782, 11.939], [1.271, 2.351, 14.093], [-5.058, 7.986, 14.092], [3.544, 3.635, 14.117], [-2.808, 9.319, 14.116], [-0.087, 4.7, 14.092], [-3.706, 5.637, 14.092], [-2.384, 3.297, 14.106], [-1.448, 7.021, 14.103], [-3.228, 7.423, 16.202], [3.083, 1.819, 16.192], [1.701, 4.209, 16.203], [0.341, 6.567, 16.218], [-5.605, 6.212, 16.26], [0.767, 0.499, 16.293], [-0.546, 2.773, 16.267], [-1.872, 5.072, 16.229], [-3.741, 5.655, 18.368], [-5.081, 7.99, 18.369], [1.26, 2.33, 18.376], [-0.09, 4.656, 18.372], [-1.44, 6.984, 18.368], [-2.794, 9.312, 18.369], [3.55, 3.653, 18.376], [-2.402, 3.322, 18.373], [-3.249, 7.456, 20.525], [3.062, 1.848, 20.529], [1.697, 4.218, 20.519], [0.354, 6.549, 20.502], [-5.584, 6.18, 20.469], [0.785, 0.47, 20.466], [-0.54, 2.767, 20.504], [-1.882, 5.093, 20.518]]}}], "notes_on_the_results": {"notes": ["the search could add or remove atoms at the chemical potentials given, as if from a reservoir, and the interface energy includes what that gained; had the two crystals been their only source, with pure elements left over, the same cells would give 1.08 J/m², or less if those elements reacted in turn"]}, "run_times": ["structure search with the learned potential PET-MAD, 5 runs (75 to 230 atoms): 438 to 1,332 s each on 16 vCPUs (AMD EPYC).", "r²SCAN relaxation in our DFT code, 2 runs (180 to 230 atoms): 339 to 499 s each on 16 vCPUs (AMD EPYC).", "r²SCAN single point in our DFT code (230 atoms): 1,137 s on 16 vCPUs (AMD EPYC).", "r²SCAN single point in our DFT code (180 atoms): 269 s on 16 vCPUs (AMD EPYC)."]}